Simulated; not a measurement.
{"formula": "Ba5Sr2In5", "space_group": "R-3m", "property": "Bader charges", "method": {"name": "r²SCAN, with Bader's analysis of the density", "program": "our DFT code", "known_error": "In our tests on over 100 crystals, our DFT code's and VASP's mean charges of an element differed by 0.01 e in the median, and by about 0.3 e at most, in perchlorates, where our DFT code's match a calculation with all the electrons."}, "notes": ["Sites are numbered by element in the order of the structure's list, and are given only where an element's atoms differ by 0.05 e or more.", "A Bader charge is not an oxidation state: in a salt it's usually smaller, and in an alloy it also counts how the atoms share the space.", "Our own script averages the atoms' charges, and gives any maximum of the density on a bond between two like atoms of a non-metal or metalloid to those atoms.", "Electrons between the atoms, as in an electride, count as an atom's unless the density has a maximum there."], "values": {"mean_charges_e": {"Ba": 1.06, "Sr": 1.19, "In": -1.53}, "charges_of_unlike_sites_e": {"Ba1": 1.1, "Ba2": 1.05, "Ba3": 1.04, "In1": -1.36, "In2": -1.8, "In3": -1.35}, "mean_basin_volumes_Å3": {"Ba": 34.1, "Sr": 24.7, "In": 53.9}}, "structure": {"cell": {"a": 5.971, "c": 47.582}, "sites": [["Ba", "3a", 0, 0, 0], ["Ba", "6c", 0, 0, 0.1877], ["Ba", "6c", 0, 0, 0.2792], ["Sr", "6c", 0, 0, 0.4294], ["In", "3b", 0, 0, 0.5], ["In", "6c", 0, 0, 0.1055], ["In", "6c", 0, 0, 0.3539]], "relaxed_in": "r²SCAN", "starting_structure": "a calculated one from the Alexandria database"}, "ground_state": {"method": "r²SCAN", "program": "our DFT code", "energy_above_hull_meV_per_atom": 74, "magnetic_order": "none"}, "run_times": {"this_property": ["Our DFT code, r²SCAN single point with Bader charges (12 atoms, 242 k-points): 15 s on 16 vCPUs (AMD EPYC)."]}}